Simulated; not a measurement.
{"formula": "Mn5PdPt4", "space_group": "Pmmm", "property": "magnetocrystalline anisotropy and orbital moments", "method": {"name": "r²SCAN with spin–orbit coupling, in the projected form, by second variation, summed by tetrahedra", "program": "dft", "known_error": "On 20 ferromagnetic metals in our tests, given their measured structures and orders, it had the measured easy direction for 16 and the anisotropy constant within a factor of two for 10, but another order can reverse its sign. r²SCAN has no unique form for spins that can tilt. On 60 random magnets with small cells, in the DFT code but with smearing, older PAW data and coarser k-meshes, the spin–orbit part in its multicollinear form, which we trust less, differed from the projected form's by a median of 21%, and had the other sign for 6. In the projected form, second variation came within 10% of self-consistent runs for 56 of the 58 of those that had both."}, "notes": ["The remaining notes are on the crystal's structure and ground state.", "r²SCAN can give a metal moments that are too large, or that the real one lacks, and can choose the wrong order.", "r²SCAN's large moments on Mn made several metals' volumes over 5% too large in our tests."], "caution": "Some of these results are doubtful; see the notes after them.", "values": {"anisotropy_constant_MJ_per_m3": 0.31, "anisotropy_energy_meV_per_magnetic_atom": 0.056, "easy_axis": "b", "hard_axis": "c", "direction_is_clear_of_the_k_point_error": true, "orbital_moments_μB": {"spins along b": {"Mn1": 0.026, "Mn2": 0.025, "Mn3": 0.018}, "spins along a": {"Mn1": 0.02, "Mn2": 0.02, "Mn3": 0.014}}}, "structure": {"cell": {"a": 2.835, "b": 3.652, "c": 14.189}, "sites": [["Mn", "1a", 0, 0, 0], ["Mn", "2q", 0, 0, 0.2], ["Mn", "2q", 0, 0, 0.3994], ["Pd", "1h", 0.5, 0.5, 0.5], ["Pt", "2t", 0.5, 0.5, 0.0999], ["Pt", "2t", 0.5, 0.5, 0.3005]], "relaxed_in": "r²SCAN", "starting_structure": "a calculated one from the Alexandria database"}, "ground_state": {"method": "r²SCAN", "program": "dft", "energy_above_hull_meV_per_atom": 1, "magnetic_order": "antiferromagnetic"}, "notes_on_the_results": {"notes": ["In the calculated order, spins are opposed in all of the Mn2–Mn3 pairs at 2.83 Å and in all of the Mn1–Mn1 pairs at 2.83 Å. An element's sites are numbered as they come in the structure. The real crystal's pattern can be another.", "Spin–orbit coupling is added to the collinear state by second variation. In r²SCAN the spin moments within atomic spheres are Mn1 ±4.04, Mn2 ±4.04, Mn3 ±4.08 μB.", "The easiest direction is b. Spins along a cost 0.056 meV per magnetic atom more, and along c, the hardest, 0.060. The barrier between the first two is K = 0.308 MJ/m³, to within about 0.076 from the k-points and how they are summed.", "In meV per magnetic atom, the energy along a less that along b is made of −0.057 from spin–orbit coupling in second variation with smearing, +0.008 from removing the smearing and +0.105 from the dipolar fields between the atoms (without a sample's shape). Half the change in each element's spin–orbit energy is Mn −0.351, Pd −0.007, Pt +0.262. That splits what two elements cause together equally between them, and would add up to the first part if second order were exact.", "Orbital moments are means over a site's atoms, projected on orthogonalised (Löwdin) atomic orbitals, in second variation, and positive where parallel to the atom's spin.", "The elements' parts nearly cancel, so second variation may be far off a self-consistent result.", "The dipolar part is summed over the spin density of the run without spin–orbit coupling. It leaves out each atom's field on itself, taking an atom to be all the points that lie nearest to it.", "In its projected form, r²SCAN sees the spin density only along the direction that is being tested, so a tilt of the spins away from that direction has no exchange field.", "By the DFT code's own check, second variation's spin–orbit part may be off even in sign, through terms of higher order in the coupling or too coarse a k-mesh.", "The finest k-mesh has 3,780 points. The directions' energies are summed on it by tetrahedra, which have no smearing but converge more slowly with the k-mesh. The density, the spin and orbital moments and the elements' shares have a Gaussian smearing of 0.1 eV. The PAW data and the cutoff, of 627 eV, are the defaults of the DFT code.", "The anisotropy is for 0 K, and includes the dipolar energy. We haven't tested the orbital moments against measurements. The anisotropy belongs to the distorted crystal, and can be quite different in space group P4/mmm, with which the relaxation began.", "The remaining notes are on the crystal's structure and ground state.", "The crystal's relaxation began in space group P4/mmm with 10 atoms in the primitive cell, and didn't keep that symmetry."]}, "run_times": {"this_property": ["r²SCAN single point (20 atoms, 140 k-points, spin-polarised): 62 s on 8 vCPUs (Intel Xeon).", "NumPy and SciPy, dipolar sum over the spin density: 15 s on 8 vCPUs (Intel Xeon).", "r²SCAN single point with force-theorem magnetic anisotropy, continued from the converged state, 3 runs (20 atoms, 140 k-points, spin-polarised): from 2.8 min to 26 min (3,780-point k-mesh for the non-self-consistent bands) on 8 vCPUs (Intel Xeon), summing to 40 min.", "Together these used 5.5 vCPU-hours."]}}